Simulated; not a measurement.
{"formula": "Ti4ZnGeC2", "space_group": "P-6m2", "property": "Bader charges", "method": {"name": "r²SCAN, with Bader's analysis of the density", "program": "our DFT code", "known_error": "In our tests on over 100 crystals, our DFT code's and VASP's mean charges of an element differed by 0.01 e in the median, and by about 0.3 e at most, in perchlorates, where our DFT code's match a calculation with all the electrons."}, "notes": ["A Bader charge is not an oxidation state: in a salt it's usually smaller, and in an alloy it also counts how the atoms share the space.", "Our own script averages the atoms' charges, and gives any maximum of the density on a bond between two like atoms of a non-metal or metalloid to those atoms.", "Electrons between the atoms, as in an electride, count as an atom's unless the density has a maximum there."], "structure": {"cell": {"a": 3.067, "c": 13.262}, "sites": [["Ti", "2g", 0, 0, 0.3421], ["Ti", "2h", "1/3", "2/3", 0.1688], ["Zn", "1a", 0, 0, 0], ["Ge", "1d", "1/3", "2/3", 0.5], ["C", "2i", "2/3", "1/3", 0.2546]], "relaxed_in": "r²SCAN", "starting_structure": "a calculated one from the Open Quantum Materials Database"}, "values": {"mean_charges_e": {"Ti": 1.51, "Zn": -0.9, "Ge": -1.02, "C": -2.06}, "mean_basin_volumes_Å3": {"Ti": 9.7, "Zn": 21.8, "Ge": 21.5, "C": 13.0}}, "ground_state": {"method": "r²SCAN", "program": "our DFT code", "energy_above_hull_meV_per_atom": 53, "magnetic_order": "none"}, "run_times": {"this_property": ["Our DFT code, r²SCAN single point with Bader charges (8 atoms, 1,024 k-points): 32 s on 4 vCPUs (AMD EPYC)."]}}